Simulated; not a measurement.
{"formula": "AuIn2Se4", "space_group": "I-4", "property": "orbital make-up of the electronic states", "method": {"name": "r²SCAN+rVV10, with Löwdin's projections of the states", "program": "our DFT code", "known_error": "In our tests on 61 crystals, our DFT code and VASP agreed within 0.05 eV on a centre and 1 point on a share nine times in ten, but another choice of orbitals often changes a share by 10 to 60% of itself, and typically moves a centre by 0.1 eV, or by 0.3 for an early metal's d and 0.7 for a metal's p."}, "notes": ["Our DFT code projects the states on free atoms' orbitals, made orthogonal by Löwdin's method, and our own script averages over energy, so counts and shares are approximate.", "A shell's centre is the mean energy of the middle 80% of its filled states, over all its element's atoms, and its marks are the means around their 10% and 90% points. Its count includes its share of the bonds, so a formally empty shell has one too.", "Energies are from the Fermi level, and states are counted down to −12 eV, or −17 for In 5s, In 5p and Se 4p. A shell may have gaps between its marks, so its centre is a mean and needn't be a level. Weight in a distant band can pull a mark far out, and the centre too.", "Densities of states are of both spins, and are converged to about 5%, except beside narrow peaks and in dips. Those at the Fermi level are averaged over about 0.1 eV, so beside a steep edge they take in its tail.", "The rest of the states lies in shells that aren't named, such as most elements' outer s, or in no orbital, as between the atoms. Most metals' empty p shells aren't projected on, so their neighbours' counts and shares take in part of that weight.", "These states are calculated without spin–orbit coupling, which would split Au 5d, In 5p and Se 4p."], "structure": {"cell": {"a": 5.66, "c": 11.799}, "sites": [["Au", "2a", 0, 0, 0], ["In", "2b", 0, 0, 0.5], ["In", "2c", 0, 0.5, 0.25], ["Se", "8g", 0.2167, 0.2769, 0.8627]], "relaxed_in": "r²SCAN+rVV10", "starting_structure": "a calculated one from the Alexandria database"}, "values": {"filled_shells": {"Au 5d": {"electrons_per_atom": 9.5, "centre_eV": -3.41, "lower_mark_eV": -4.6, "upper_mark_eV": -0.9}, "In 5s": {"electrons_per_atom": 1.0, "centre_eV": -5.96, "lower_mark_eV": -12.3, "upper_mark_eV": -2.8}, "In 5p": {"electrons_per_atom": 1.6, "centre_eV": null, "lower_mark_eV": null, "upper_mark_eV": -1.3}, "Se 4p": {"electrons_per_atom": 4.5, "centre_eV": -2.62, "lower_mark_eV": -5.3, "upper_mark_eV": -0.4}}, "states_at_the_fermi_level_per_eV_per_atom": 0.77, "mean_states_per_eV_per_atom_in_ranges_from_the_fermi_level": {"−1.5 to 0 eV": 0.7, "−0.3 to 0 eV": 0.92, "0 to 0.3 eV": 0.44, "0 to 1.5 eV": 0.097}, "shares_at_the_fermi_level_percent": {"Se 4p": 73, "Au 5d": 20, "In 5p": 3, "In 5s": 1, "the rest": 4}, "states_at_the_fermi_level_per_eV_per_atom_of_its_element": {"Au 5d": 1.09, "In 5s": 0.017, "In 5p": 0.069, "Se 4p": 0.98}}, "ground_state": {"method": "r²SCAN+rVV10", "program": "our DFT code", "energy_above_hull_meV_per_atom": 120, "magnetic_order": "none"}, "notes_on_the_results": {"notes": ["Part of In 5p lies far down, among the s bands, which pull its lower mark down to −12.9 eV, and can pull its centre too, which comes out at −5.22 eV, so neither is given as a value.", "Within 1.5 eV of the Fermi level the density of states, per eV and atom and averaged over about 0.1 eV, is highest (1.04) at −0.10 eV. It stays above half of that from −0.88 to +0.13 eV. Unaveraged, it is under 0.002, as in a gap or a very light band, from about +0.43 to +1.23 eV."]}, "run_times": {"this_property": ["Our DFT code, r²SCAN+rVV10 single point with density of states (7 atoms, 7×7×7 k-mesh, 13×13×13 k-mesh for the density of states): 50 s on 16 vCPUs (Intel Xeon)."]}}